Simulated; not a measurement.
{"formula": "C3H7O5P", "space_group": "P2_1/c", "property": "spin–orbit splittings at the band edges", "method": {"name": "r²SCAN with spin–orbit coupling", "program": "dft", "known_error": "In our tests on 11 semiconductors with no atom heavier than tellurium, r²SCAN's split-off energies were typically 5% under the measured ones (in Carrier and Wei, arXiv:cond-mat/0403409), while its gaps are usually too narrow, and its spin splittings have had only one test against measurement (Sakano et al., arXiv:1205.3005)."}, "notes": ["The bands, and so the gap, were made self-consistent with spin–orbit coupling, with no atom moved.", "The crystal has an inversion, which with time reversal keeps every level twofold, so no band's spins are split.", "Coordinates of k are in the reciprocal axes of the conventional cell.", "The remaining notes are on the crystal's structure and ground state.", "In a crystal of molecules, the gap in r²SCAN+rVV10 was typically 35 to 45% narrower than by G₀W₀ in our tests."], "structure": {"cell": {"a": 5.815, "b": 5.153, "c": 19.462, "beta": 103.31}, "sites": [["C", "4e", 0.047, 0.2148, 0.4432], ["C", "4e", 0.0677, -0.0065, 0.395], ["C", "4e", 0.3203, 0.5764, 0.8936], ["H", "4e", 0.0297, 0.1709, 0.5903], ["H", "4e", 0.0358, 0.5519, 0.1571], ["H", "4e", 0.049, 0.4455, 0.288], ["H", "4e", 0.1849, 0.5758, 0.5261], ["H", "4e", 0.3453, 0.0706, 0.2091], ["H", "4e", 0.4081, 0.6885, 0.9399], ["H", "4e", 0.4253, 0.0985, 0.3924], ["P", "4e", 0.3309, 0.756, 0.8161], ["O", "4e", 0.1742, 0.7315, 0.5569], ["O", "4e", 0.2123, 0.473, 0.3186], ["O", "4e", 0.2165, 0.1657, 0.9785], ["O", "4e", 0.2137, 0.6112, 0.7496], ["O", "4e", 0.4014, 0.198, 0.1768]], "relaxed_in": "r²SCAN+rVV10", "starting_structure": "a measured one from the Crystallography Open Database"}, "values": {"r²SCAN_gap_without_the_coupling_eV": 5.6, "r²SCAN_gap_with_the_coupling_eV": 5.6, "valence_top_at": "Γ", "conduction_bottom_at": "near k = (0.5, 0.5, −0.42)", "valence_spin_splitting_meV": 0, "valence_spin_splitting_coefficient_α_eV_Å": 0, "conduction_spin_splitting_meV": 0, "conduction_spin_splitting_coefficient_α_eV_Å": 0}, "ground_state": {"method": "r²SCAN+rVV10", "program": "dft", "energy_above_hull_meV_per_atom": 93, "magnetic_order": "none"}, "notes_on_the_results": {"notes": ["Without the coupling, neither edge is a threefold level that lies clear of the other bands, so no split-off energy is given.", "The remaining notes are on the crystal's structure and ground state.", "Its volume ends 7% smaller than in the measured structure from which it began. The calculation leaves out thermal and zero-point expansion."]}, "run_times": {"this_property": ["r²SCAN single point, 2 runs (64 atoms): 8 s (18 k-points) and 16 s (72 k-points) on 16 vCPUs (Intel Xeon).", "r²SCAN single point with band energies, 2 runs (64 atoms, 18 k-points): 28 s (bands at 28 k-points) and 39 s (bands at 68 k-points) on 16 vCPUs (Intel Xeon).", "r²SCAN+SOC single point with band energies (64 atoms, 18 k-points, with a search for the band edges over many further k-points): 82 s on 16 vCPUs (Intel Xeon).", "Together these used 46 vCPU-minutes."]}}